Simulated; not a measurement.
{"formula": "RbLiN2H4S2O6", "space_group": "P-1", "property": "spin–orbit splittings at the band edges", "method": {"name": "r²SCAN with spin–orbit coupling", "program": "dft", "known_error": "In our tests on 11 semiconductors with no atom heavier than tellurium, r²SCAN's split-off energies were typically 5% under the measured ones (in Carrier and Wei, arXiv:cond-mat/0403409), while its gaps are usually too narrow, and its spin splittings have had only one test against measurement (Sakano et al., arXiv:1205.3005)."}, "notes": ["The bands, and so the gap, were made self-consistent with spin–orbit coupling, with no atom moved.", "The crystal has an inversion, which with time reversal keeps every level twofold, so no band's spins are split.", "Coordinates of k are in the reciprocal axes of the conventional cell.", "The remaining notes are on the crystal's structure and ground state.", "The gap in r²SCAN is typically 20 to 30% too narrow, by our tests."], "values": {"r²SCAN_gap_without_the_coupling_eV": 6.1, "r²SCAN_gap_with_the_coupling_eV": 6.1, "valence_top_at": "near k = (0, 0.5, −0.42)", "conduction_bottom_at": "Γ", "valence_spin_splitting_meV": 0, "valence_spin_splitting_coefficient_α_eV_Å": 0, "conduction_spin_splitting_meV": 0, "conduction_spin_splitting_coefficient_α_eV_Å": 0}, "structure": {"cell": {"a": 7.811, "b": 9.785, "c": 10.816, "alpha": 108.94, "beta": 92.8, "gamma": 98.53}, "sites": [["Rb", "2i", 0.2204, 0.4049, 0.3417], ["Rb", "2i", 0.236, 0.396, 0.8562], ["Li", "2i", 0.1072, 0.7738, 0.9492], ["Li", "2i", 0.1196, 0.7896, 0.4579], ["N", "2i", 0.1607, 0.0686, 0.8427], ["N", "2i", 0.3829, 0.8397, 0.2226], ["N", "2i", 0.3936, 0.8287, 0.733], ["N", "2i", 0.4415, 0.2148, 0.5394], ["H", "2i", 0.0308, 0.0272, 0.827], ["H", "2i", 0.2274, -0.005, 0.7833], ["H", "2i", 0.3095, 0.921, 0.2505], ["H", "2i", 0.4519, 0.851, 0.1473], ["H", "2i", 0.4375, 0.324, 0.5752], ["H", "2i", 0.4683, 0.8439, 0.662], ["H", "2i", 0.4676, 0.8391, 0.8174], ["H", "2i", 0.5026, 0.817, 0.389], ["S", "2i", 0.2347, 0.1067, 0.998], ["S", "2i", 0.2405, 0.1214, 0.4921], ["S", "2i", 0.2581, 0.6768, 0.1735], ["S", "2i", 0.2705, 0.6651, 0.6754], ["O", "2i", 0.1242, 0.2123, 0.5697], ["O", "2i", 0.1371, 0.2182, 0.0717], ["O", "2i", 0.1359, 0.6605, 0.0599], ["O", "2i", 0.1636, 0.6722, 0.286], ["O", "2i", 0.1599, 0.6682, 0.5635], ["O", "2i", 0.17, 0.6543, 0.7837], ["O", "2i", 0.2089, 0.1009, 0.3522], ["O", "2i", 0.2041, 0.9754, 0.0365], ["O", "2i", 0.245, 0.9853, 0.5186], ["O", "2i", 0.3768, 0.5721, 0.1414], ["O", "2i", 0.3772, 0.5503, 0.6359], ["O", "2i", 0.4195, 0.164, 0.0058]], "relaxed_in": "r²SCAN", "starting_structure": "a measured one from the Crystallography Open Database"}, "ground_state": {"method": "r²SCAN", "program": "dft", "energy_above_hull_meV_per_atom": 74, "magnetic_order": "none"}, "notes_on_the_results": {"notes": ["Without the coupling, neither edge is a threefold level that lies clear of the other bands, so no split-off energy is given."]}, "run_times": {"this_property": ["r²SCAN+SOC single point with band energies (64 atoms, 12 k-points, with a search for the band edges over many further k-points): 40 s on 16 vCPUs (AMD EPYC)."]}}